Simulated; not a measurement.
{"title": "Dissociative adsorption, on bare Ir(111): BH₃ monomer dissociates at its bond to H", "sort": "dissociative adsorption", "process": "Steps of this sort occur in chemical vapour and atomic layer deposition. These molecules and this surface are one of many combinations that were calculated for comparison, and need not be a working process.", "equation": "BH₃ → BH₂* + H*", "notation": "A star marks what is bound to the surface. BH₃ arrives as a monomer. Such compounds can form dimers or chains, and the energies leave out what it takes to part those.", "surface": "bare Ir(111)", "molecules": ["BH₃, borane"], "series": [{"series": "on several surfaces: BH₃ monomer dissociates at its bond to H", "what_changes": "the surface", "here": "bare Ir(111)"}, {"series": "on bare Ir(111): BL₃ dissociates at its bond to L", "what_changes": "the ligand L", "here": "H (monomer)"}], "method": {"slab": "The slab was cut from the bulk crystal, with 4 atomic layers. The lowest 2 are held at the bulk's places. The cell has r²SCAN+rVV10's own lattice constants. For this record DFT relaxed all but the 32 held atoms of the slab's 64 (Ir₆₄), in a periodic cell of 10.84 by 10.84 Å at 120° (1.02 nm²) that is 22.5 Å high.", "dft": "Plane-wave PAW DFT in our DFT code, with a cutoff of 570 eV (around which the plane waves fade out), a 3×3 mesh of k-points shifted from Γ by 0.5 and 0.5 of a step, Gaussian smearing of 0.2 eV and a dipole correction. Each gas is one molecule in a box, at the same cutoff. Structures were converged on r²SCAN+rVV10's own forces, to 0.03 eV/Å unless a doubt says otherwise, by our optimiser, in which a learned potential only chooses the next point. Each energy is then a single point with a search for lower electronic states, magnetic ones included. The values in rev-vdW-DF2 and RPBE are such single points on r²SCAN+rVV10's structures, and not those methods' own minima or saddles. RPBE has no dispersion term, so can put a state that dispersion binds, as it does a large adsorbed molecule, far too high.", "search": "Paths were searched with the potential PET-MAD (PET-MAD-S 1.6, learned from r²SCAN without spin), with D3(BJ) added. From 4 choices of reacting atoms it relaxed 221 poses with the bonds half made, tried to climb from 9 of them to saddles, and drove the bonds from 20 other starts, and found 21 paths, repeats included. The choices were of these sorts: over one Ir atom; with the molecule's B brought to an Ir atom bonded to nine Ir, and its H to an Ir atom bonded to nine Ir. A second learned potential made 121 further searches for saddles and relaxed 200 poses of the adsorbed gas. One of the lowest paths was then tried in DFT. A lower path, or another reaction altogether, may exist. Any barrier between the gas and the path's start wasn't searched for in DFT.", "zero_point_terms": "They are harmonic, from the vibrations of 5 atoms at and around the reacting bonds, with all the others held. Each is for r²SCAN+rVV10's own states, and needn't suit a method whose value is between others."}, "known_errors": ["This sort of step missed our check against measurements. Against 10 barriers from the gas to the dissociation of H₂, CH₄ and NH₃ on elemental metals, derived from experiments, r²SCAN+rVV10 was off by 0.34 eV on average (55% of their mean size), and too low in 9. Of 24 differences over 0.3 eV between those cases, r²SCAN+rVV10 had the right sign in 24, and was off by 0.26 eV (35%) on average. Most of the references are for a rigid face, where ours relaxes. That of H₂ on Ru is on the way in from the gas, where ours is a later saddle. No precursor was checked.", "In 97 random steps of this kind, searched with one potential, a second search with twice the tries found a path more than 0.1 eV lower, or one with no barrier, in 16, where barriers averaged 0.9 eV. Three slower ones hadn't ended, and neither search can find a mechanism that wasn't among its routes.", "On our structures, mostly of non-metals, VASP's single points repeated 133 of r²SCAN+rVV10's barriers to 0.008 eV on average (1% of their mean size), and 159 reaction energies to 0.012 eV (1%). A finer k-mesh moved such values by under 0.01 eV on average (under 1%), and by 0.17 eV at most.", "Energies are electronic ones, extrapolated to no smearing, with no zero-point, thermal or entropy terms and no spin–orbit coupling. They hold for this slab and coverage, and the slab's size wasn't varied for this case."], "doubts": ["Some of these results are doubtful; see the notes after them."], "reacting_bonds": {"site_and_mechanism": "over one Ir atom", "bonds_to_break": ["B65–H66"], "pairs_that_the_search_drew_together": ["B65–Ir52", "H66–Ir52"]}, "outcome": "No barrier was found along this path. DFT followed it downhill to the reacted state. It starts 0.20 eV below the reactants apart, with the gas's nearest atom 3.6 Å from one of the surface's. The gas can also stay whole, as the adsorbed complex, and the barrier from that is unknown.", "values": [{"quantity": "barrier from the path's start to its end", "definition": "No saddle was found, in r²SCAN+rVV10. The other methods didn't test that.", "eV": {"r²SCAN+rVV10": 0.0}}, {"quantity": "adsorption energy", "definition": "The energy of the adsorbed complex less that of the reactants apart. It's negative where the gas binds, before it reacts. Only places near the reacting sites were searched.", "eV": {"r²SCAN+rVV10": -2.96, "rev-vdW-DF2": -2.54, "RPBE": -1.92}, "agreement": "The slab's 2 methods with dispersion agree on the sign, and span 0.42 eV, or 14% of r²SCAN+rVV10's value. RPBE, without dispersion, has the same sign as r²SCAN+rVV10.", "zero_point_term_to_add_eV": {"r²SCAN+rVV10": 0.0}}, {"quantity": "reaction energy, with further reactions", "definition": "The energy of the path's end less that of the reactants apart. It's negative where the step releases energy. The product is the minimum in which this path ends, and may not be the lowest. It isn't that of the equation as written, since other bonds have changed too (in the path's end, Ir49–B65, Ir53–B65 and Ir53–H68 formed, and B65–H68 parted).", "eV": {"r²SCAN+rVV10": -3.33, "rev-vdW-DF2": -2.93, "RPBE": -2.39}, "agreement": "The slab's 2 methods with dispersion agree on the sign, and span 0.40 eV, or 12% of r²SCAN+rVV10's value. RPBE, without dispersion, has the same sign as r²SCAN+rVV10.", "zero_point_term_to_add_eV": {"r²SCAN+rVV10": 0.0}}], "states": {"about": "All of these are r²SCAN+rVV10's, unless a key names another method. An atom's number is its place in the cell, and a bonded neighbour is any atom within about 1.3 times the sum of the covalent radii, which at a saddle can be a mere contact. Energies count from the surface before the step, with any arriving gas far away. Stiff vibrations are the harmonic ones above 1300 cm⁻¹, of the atoms around the reacting bonds alone. Where a molecule has no bound empty level, its LUMO is a state of its box. A d band's centre is taken from 10 eV below the Fermi level to 5 eV above. The dipole is the whole cell's, and is positive where its positive end is on top.", "in_order": [{"state": "the surface before the step", "is": "a minimum", "bonded_neighbours_Å": {"Ir52": "9 Ir at 2.68 to 2.71"}, "bader_charges_e": {"Ir52": -0.07}, "work_function_eV": 5.63, "d_band_centres_from_the_fermi_level_eV": {"Ir52": -2.39}, "dipole_e_Å": 0.01}, {"state": "the arriving gas", "is": "a molecule of BH₃", "lengths_Å": {"B65–H66": 1.19}, "stiff_vibrations_per_cm": [2566, 2691, 2692], "bonded_neighbours_Å": {"B65": "H67 1.19, H68 1.19, H66 1.19", "H66": "B65 1.19"}, "bader_charges_e": {"B65": 1.93, "H66": -0.65}, "homo_lumo_gap_eV": {"r²SCAN+rVV10": 6.27}}, {"state": "the adsorbed complex", "is": "a minimum off the path, the lowest that was found with the gas whole, which may lie at another site", "energy_eV": -2.96, "lengths_Å": {"B65–H66": 1.34, "B65–Ir63": 2.12, "B65–Ir52": 2.12}, "stiff_vibrations_per_cm": [1780, 1830, 1837], "bonded_neighbours_Å": {"Ir52": "H66 1.81, B65 2.12, 9 Ir at 2.68 to 2.80", "Ir63": "H68 1.80, B65 2.12, 9 Ir at 2.68 to 2.80", "B65": "H67 1.34, H66 1.34, H68 1.34, Ir63 2.12, Ir52 2.12, Ir51 2.12", "H66": "B65 1.34, Ir52 1.81"}, "bader_charges_e": {"Ir52": -0.04, "Ir63": -0.04, "B65": 1.13, "H66": -0.37, "sum over the atoms from the gas": 0.03}, "work_function_eV": 5.28, "dipole_e_Å": 0.2, "other_bonds_since_the_reactants": "Ir51–B65, Ir51–H67, Ir63–B65 and Ir63–H68 formed"}, {"state": "the path's start", "is": "no minimum, but the point from which DFT's free relaxation began, as the potential's search placed it", "energy_eV": -0.2, "lengths_Å": {"B65–H66": 1.19, "B65–Ir52": 3.82, "H66–Ir52": 3.58}}, {"state": "the path's end", "is": "a minimum", "energy_eV": -3.33, "lengths_Å": {"B65–H66": 2.09, "B65–Ir52": 2.14, "H66–Ir52": 1.58}, "stiff_vibrations_per_cm": [2216, 2222, 2644], "bonded_neighbours_Å": {"Ir52": "H66 1.58, B65 2.14, 9 Ir at 2.70 to 2.83", "B65": "H67 1.19, Ir49 2.10, Ir53 2.14, Ir52 2.14", "H66": "Ir52 1.58"}, "bader_charges_e": {"Ir52": -0.12, "B65": 1.01, "H66": -0.02, "sum over the atoms from the gas": 0.34}, "work_function_eV": 5.5, "dipole_e_Å": 0.08, "other_bonds_since_the_reactants": "Ir49–B65, Ir53–B65 and Ir53–H68 formed, and B65–H68 parted"}]}, "structures": {"about": "Positions in Å of the reacting groups and the atoms that hold them, with the vacuum along +z. The slab is periodic in its plane, so two bonded atoms may be printed a cell apart. The minima and saddles are r²SCAN+rVV10's.", "the path's start": "Ir49 0.00 6.26 12.57; Ir52 1.36 3.91 12.58; Ir53 2.71 6.26 12.57; B65 1.20 3.93 16.39; H66 1.69 2.92 16.00; H67 0.02 4.07 16.38; H68 1.89 4.80 16.84", "the path's end": "Ir49 0.00 6.26 12.64; Ir52 1.36 3.87 12.76; Ir53 2.75 6.27 12.76; B65 1.28 5.52 14.12; H66 1.39 3.44 14.28; H67 1.15 5.60 15.30; H68 3.14 6.47 14.28"}, "notes_on_the_results": {"doubts": ["By the path's end, Ir49–B65, Ir53–B65 and Ir53–H68 formed, and B65–H68 parted too. The equation doesn't show that, and the energies include it."]}, "run_times": ["search for the step's paths with the learned potential PET-MAD and D3(BJ) (68 atoms): 1,402 s on 16 vCPUs (AMD EPYC).", "first guesses at the step's saddles with the learned potential PET-MAD and D3(BJ) (68 atoms): 188 s on 16 vCPUs (Intel Xeon).", "searches for saddles and their ends with a learned potential, and not DFT, 3 runs (68 atoms): 16 to 60 s each on one shared H100.", "turning groups about their bonds, with no energies: 2 s on 4 vCPUs (AMD EPYC).", "relaxations with a learned potential, and not DFT, 2 runs (68 atoms): 20 to 32 s each on one shared H100.", "checks of the proposed structures with the learned potential PET-MAD and D3(BJ) (68 atoms): 80 s on 8 vCPUs (AMD EPYC).", "r²SCAN+rVV10 relaxation in our DFT code, with the learned potential PET-MAD choosing the steps, 6 runs (64 to 68 atoms): 104 to 685 s each on 16 vCPUs (AMD EPYC, Intel Xeon).", "r²SCAN+rVV10 single point in our DFT code, with a search for lower electronic states, 8 runs (64 to 68 atoms): 474 to 2,306 s each on 16 vCPUs (AMD EPYC, Intel Xeon).", "r²SCAN+rVV10 relaxation of a molecule in our DFT code, with the learned potential PET-MAD choosing the steps (4 atoms): 21 s on 8 vCPUs (AMD EPYC).", "r²SCAN+rVV10 single point of a molecule in our DFT code, with a search for lower electronic states (4 atoms): 26 s on 8 vCPUs (AMD EPYC).", "r²SCAN+rVV10 search for saddles and their ends in our DFT code, with the learned potential PET-MAD choosing the steps (68 atoms): 2,290 s on 16 vCPUs (Intel Xeon).", "search for the lowest product with the learned potential PET-MAD and D3(BJ) (68 atoms): 249 s on 16 vCPUs (AMD EPYC).", "rev-vdW-DF2 single point of a molecule in our DFT code, with a search for lower electronic states (4 atoms): 20 s on 8 vCPUs (AMD EPYC).", "RPBE single point of a molecule in our DFT code, with a search for lower electronic states (4 atoms): 12 s on 8 vCPUs (AMD EPYC).", "rev-vdW-DF2 single point in our DFT code, with a search for lower electronic states (64 atoms): 271 s on 16 vCPUs (AMD EPYC).", "RPBE single point in our DFT code, with a search for lower electronic states (64 atoms): 750 s on 16 vCPUs (Intel Xeon).", "rev-vdW-DF2 single points on 2 structures in our DFT code, with a search for lower electronic states (68 atoms): 617 s on 16 vCPUs (AMD EPYC).", "RPBE single points on 2 structures in our DFT code, with a search for lower electronic states (68 atoms): 1,847 s on 16 vCPUs (Intel Xeon).", "r²SCAN+rVV10 force constants by finite differences in our DFT code, 3 runs (64 to 68 atoms): 224 to 1,266 s each on 16 vCPUs (AMD EPYC).", "r²SCAN+rVV10 force constants by finite differences in our DFT code (4 atoms): 51 s on 8 vCPUs (AMD EPYC)."]}